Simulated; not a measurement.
{"property": "how strain changes a point defect's energies", "host": "bcc Mo", "formula": "Mo", "defect": "Ag on a site of Mo", "symbol": "Ag_Mo", "method": "Plane-wave PAW DFT, in a supercell of 128 sites with 6×6×6 k-points, Methfessel–Paxton smearing of 0.2 eV and the defect's own symmetry, at 0 K and without vibrations, dispersion or spin–orbit coupling. It started on that site and was rattled and relaxed, and no other site was searched. PBEsol relaxed the atoms to 0.005 eV/Å without strain, and to 0.01 at each strain of the series. r²SCAN and RPBE each moved the atoms again, without strain. Each method has its own lattice and elastic constants, and its cutoff's middle is 390 eV in PBEsol, 450 eV in r²SCAN and 390 eV in RPBE. Each relaxed cell was searched for lower electronic states of that symmetry. A strained one starts from the unstrained structure and magnetic order, so another form may come lower under strain. Dipoles come from the stress less the perfect supercell's, averaged over the defect's own symmetry.", "known_error": "On about 4×4×4 k-points the main method (PBEsol, or RPBE in Fe, Co and Ni) missed 63 measured volumes of solutes and vacancies in elemental metals by just over 25% of their mean size on average, with every clear sign right, which narrowly fails a mark that was set beforehand. It was worst in iron and for both vacancies that were checked, whose contractions came out about twice the measured ones. No compound was checked. The series' departures from straight lines depend on the k-mesh, and are unsure.", "definitions": "Strain and stress are positive in tension. The conventional cell's a lies along x and its b in the plane of x and y, and tensors are listed as xx, yy, zz, yz, xz and xy. The elastic dipole is minus the formation energy's slope in the strain, with the atoms' chemical potentials fixed. The relaxation volume is that energy's slope in the pressure, where 1 Å³ is 6.24 meV/GPa. It's the crystal's change of volume at a fixed number of sites. An atom's listed neighbours are only its nearest, and may leave out bonds that are over about a tenth longer. Under biaxial strain the crystal is a film on the named plane with a free face, and under uniaxial stress a bar along the named direction with free sides, both by linear elasticity.", "notes": [], "host_crystal": {"space_group": "Im-3m", "a_b_c_Å": {"PBEsol": [3.13, 3.13, 3.13], "r²SCAN": [3.151, 3.151, 3.151], "RPBE": [3.175, 3.175, 3.175]}, "volume_per_atom_Å3": {"PBEsol": 15.33, "r²SCAN": 15.64, "RPBE": 16.0}, "bulk_modulus_GPa": {"PBEsol": 280, "r²SCAN": 272, "RPBE": 249}, "elastic_constants_in_PBEsol_GPa": {"C11": 498, "C12": 171, "C44": 106}}, "structure_in_PBEsol": {"point_group_within_0.04_Å": "m-3m", "in_words": "One Ag has 8 Mo at 2.77 Å and 6 Mo at 3.09 Å, and lies on a site of Mo, which in the perfect crystal has 8 neighbours at a mean 2.71 Å.", "nearest_atoms_Å": ["Ag 0.00 0.00 0.00", "Mo 1.60 1.60 -1.60", "Mo -1.60 -1.60 -1.60", "Mo -1.60 -1.60 1.60", "Mo -1.60 1.60 -1.60", "Mo 1.60 1.60 1.60", "Mo 1.60 -1.60 -1.60", "Mo 1.60 -1.60 1.60", "Mo -1.60 1.60 1.60", "Mo 3.09 0.00 0.00", "Mo -3.09 0.00 0.00", "Mo 0.00 3.09 0.00", "Mo 0.00 0.00 3.09", "Mo 0.00 -3.09 0.00", "Mo 0.00 0.00 -3.09"]}, "Bader_charges_and_volumes_in_PBEsol": "Ag -0.61 e and 16.1 Å³", "elastic_dipole_eV": {"PBEsol": [1.9, 1.9, 1.9, 0.0, 0.0, 0.0], "r²SCAN": [2.0, 2.0, 2.0, 0.0, 0.0, 0.0], "RPBE": [2.7, 2.7, 2.7, 0.0, 0.0, 0.0]}, "relaxation_volume_Å3": {"PBEsol": 1.1, "r²SCAN": 1.2, "RPBE": 1.8}, "slopes_of_the_formation_energy": {"meV_per_%_of_biaxial_strain": {"(1 1 0)": {"PBEsol": -21, "r²SCAN": -22, "RPBE": -30}}, "meV_per_%_of_strain_under_uniaxial_stress": {"[1 0 0]": {"PBEsol": -9, "r²SCAN": -10, "RPBE": -14}}}, "agreement_of_the_methods": "Each of the defect's volumes and slopes has 3 methods. Of the 3 that aren't close to zero, they agree on every sign, and their range is a median 31% of the largest size.", "series_in_PBEsol": {"hydrostatic_pressure": {"volume_change_%": [-1.5, 0.0, 1.5], "pressure_GPa": [4.34, 0.0, -4.06], "defect": {"change_in_formation_energy_meV": [27, 0, -31], "mean_distance_from_Ag_to_its_14_nearest_Mo_Å": [2.894, 2.909, 2.925]}}, "biaxial_strain_on_(1 1 0)": {"strain_%": [-2.0, -1.0, 0.0, 1.0, 2.0], "stress_GPa": [-10.17, -4.84, 0.0, 4.36, 8.28], "volume_change_per_unit_strain": 1.09, "defect": {"change_in_formation_energy_meV": [36, 20, 0, -23, -52], "mean_distance_from_Ag_to_its_14_nearest_Mo_Å": [2.887, 2.898, 2.909, 2.921, 2.933]}}, "uniaxial_stress_along_[1 0 0]": {"strain_%": [-1.0, 0.0, 1.0], "stress_GPa": [-4.2, 0.0, 4.0], "volume_change_per_unit_strain": 0.49, "defect": {"change_in_formation_energy_meV": [2, 0, -17], "mean_distance_from_Ag_to_its_14_nearest_Mo_Å": [2.904, 2.909, 2.915]}}}, "run_times": ["PBEsol relaxation, in the DFT code (128 atoms): 52 s on 32 vCPUs (AMD EPYC).", "PBEsol relaxation and search for lower states of the perfect supercell, in the DFT code (128 atoms): 113 s on 32 vCPUs (AMD EPYC).", "PBEsol relaxation and search for lower states, in the DFT code (128 atoms): 563 s on 32 vCPUs (AMD EPYC).", "PBEsol relaxations and searches for lower states under strain of the perfect supercell, in the DFT code, 3 runs (128 atoms): 189 to 1,262 s each on 32 vCPUs (AMD EPYC).", "PBEsol relaxations and searches for lower states under strain, in the DFT code, 3 runs (128 atoms): 710 to 1,966 s each on 32 vCPUs (AMD EPYC).", "r²SCAN relaxation and search for lower states of the perfect supercell, in the DFT code (128 atoms): 97 s on 32 vCPUs (AMD EPYC).", "r²SCAN relaxation and search for lower states, in the DFT code (128 atoms): 427 s on 32 vCPUs (AMD EPYC).", "RPBE relaxation and search for lower states of the perfect supercell, in the DFT code (128 atoms): 63 s on 32 vCPUs (AMD EPYC).", "RPBE relaxation and search for lower states, in the DFT code (128 atoms): 201 s on 32 vCPUs (AMD EPYC)."]}